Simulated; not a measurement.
{"material": "amorphous Y₀.₇Nd₀.₃O₁.₅ on monolayer WSe₂", "family": "amorphous insulators on monolayer channels", "design": {"channel": "WSe2", "host": "Y", "guest": "Nd", "share": 0.3, "nitrogen": 0}, "what": "one cell of amorphous Y₀.₇Nd₀.₃O₁.₅", "formula": "Nd12Y28O60", "method": "Quenched from the melt with the learned potential PET-MAD, which also gave the vibrations, and relaxed with its cell in r²SCAN (our DFT code). The gap with vibrations is from one snapshot, so its difference from the gap at rest is noisy. A gap is at Γ. It passes over one filled level for every 20 anions, and up to as many empty ones that are spread over fewer than ten atoms. The optical permittivity is from r²SCAN in VASP.", "check_against_measurements": {"summary": "This method failed its check, against 20 barriers for holes by photoemission on MoS₂ and WS₂ of one or more layers. A change of insulator was 1.31 eV off (root mean square), where 0.5 was allowed and predicting no change gives 1.28. The values were 1.0 eV off, and the worst, one each of TiO₂ and ZnO, 2.5 eV. Three changes of channel on silica were 0.95 eV off, against 0.57. Six conduction edges by internal photoemission were from 0.4 eV too low to 1.4 eV too high. These figures are from before hydrogen was tethered to the anions in the melt. The channel's gap, which the barrier for electrons subtracts, is unchecked, as are the density, the permittivity and the bonds.", "properties": {}}, "known_limit": "Where our DFT code holds a lanthanide's 4f shell in the core, it uses pslibrary's PAW files with an added f projector. That projector was set by agreement with VASP, so a repeat in VASP isn't wholly independent.", "caveats": ["The learned potential treated Nd as La. DFT has Nd with its 4f shell in the core, so the edges leave out any 4f levels.", "By our own rule, a cell is partly crystallised if its cations' strongest Bragg peak is over half a perfect crystal's. Glassy ones have 0.15 to 0.4 of it, and some lie between.", "The hybrid's gaps of these glasses can miss those of real films by about 2 eV either way. Silica's is 9.9 eV against a measured 8.9 (Afanas'ev and Stesmans, 2000)."], "quench_ps": 13.8, "partly_crystallised": true, "density_g_cm3": 5.28, "optical_permittivity_zz": 3.816, "gap_ev": {"r2scan": 3.623, "hse06": 4.601, "dielectric_dependent_pbe0": 5.436, "dielectric_dependent_pbe0_with_vibrations": 5.439}, "cations": {"Nd": {"anions_around": 5.917, "median_bond_angstrom": 2.384}, "Y": {"anions_around": 5.964, "median_bond_angstrom": 2.277}}, "largest_force_left_ev_angstrom": 0.03, "structure_from_learned_potential": {"lattice_angstrom": [[11.809, 0.0, 0.0], [0.0, 11.809, 0.0], [0.0, 0.0, 11.809]], "sites_fractional": [["O", 0.6233, 0.2867, 0.4515], ["Y", 0.7532, 0.7714, 0.3136], ["O", 0.8233, 0.0512, 0.1052], ["O", 0.9713, 0.5091, 0.0909], ["Y", 0.696, 0.4229, 0.343], ["Y", 0.9689, 0.2989, 0.2854], ["O", 0.8926, 0.1638, 0.3964], ["Y", 0.4074, 0.3891, 0.1567], ["O", 0.5812, 0.655, 0.7329], ["O", 0.0491, 0.243, 0.1217], ["Nd", 0.7219, 0.5973, 0.6167], ["O", 0.6137, 0.5184, 0.4814], ["Y", 0.8175, 0.8798, 0.062], ["O", 0.9589, 0.973, 0.5944], ["O", 0.3749, 0.0405, 0.2717], ["Nd", 0.7169, 0.5731, 0.0899], ["Nd", 0.5903, 0.9134, 0.5628], ["Y", 0.3306, 0.2244, 0.9102], ["O", 0.0085, 0.8956, 0.0745], ["Y", 0.5079, 0.9584, 0.1607], ["O", 0.1256, 0.3849, 0.6249], ["O", 0.8789, 0.7228, 0.1851], ["Y", 0.0054, 0.5719, 0.2604], ["Nd", 0.3718, 0.9331, 0.8506], ["O", 0.8907, 0.9128, 0.349], ["O", 0.1585, 0.1572, 0.5733], ["O", 0.2338, 0.8205, 0.9464], ["O", 0.4479, 0.7727, 0.4827], ["O", 0.7358, 0.7765, 0.5032], ["Y", 0.0681, 0.2259, 0.7409], ["Y", 0.7977, 0.3467, 0.8208], ["O", 0.7577, 0.9171, 0.8879], ["Nd", 0.9983, 0.6843, 0.996], ["O", 0.362, 0.556, 0.2087], ["O", 0.5891, 0.1288, 0.1992], ["O", 0.3583, 0.2768, 0.2916], ["O", 0.6604, 0.4152, 0.7061], ["O", 0.4051, 0.3724, 0.752], ["O", 0.1498, 0.9311, 0.3706], ["Y", 0.2439, 0.468, 0.7478], ["Y", 0.5089, 0.3847, 0.5838], ["Nd", 0.7683, 0.1804, 0.5503], ["Nd", 0.5236, 0.4841, 0.8634], ["O", 0.1234, 0.5686, 0.8929], ["O", 0.8736, 0.4614, 0.3523], ["O", 0.2685, 0.0739, 0.027], ["Y", 0.0379, 0.8387, 0.2531], ["O", 0.6795, 0.893, 0.2029], ["Y", 0.9198, 0.8117, 0.5177], ["Y", 0.0965, 0.3967, 0.9994], ["O", 0.8032, 0.2673, 0.1937], ["O", 0.3002, 0.8339, 0.7005], ["O", 0.1287, 0.6937, 0.164], ["O", 0.4051, 0.8048, 0.233], ["O", 0.3874, 0.5188, 0.5347], ["O", 0.7256, 0.0374, 0.6789], ["O", 0.5502, 0.6401, 0.9979], ["Y", 0.7627, 0.0748, 0.2745], ["Nd", 0.4722, 0.6183, 0.3626], ["O", 0.1871, 0.3224, 0.8489], ["O", 0.6996, 0.4315, 0.9603], ["O", 0.2595, 0.3208, 0.0708], ["Nd", 0.627, 0.0622, 0.8457], ["O", 0.4819, 0.3113, 0.9947], ["O", 0.011, 0.7025, 0.3978], ["Y", 0.2329, 0.1703, 0.1862], ["O", 0.5918, 0.4101, 0.1924], ["Nd", 0.2293, 0.3235, 0.4524], ["Y", 0.8964, 0.9624, 0.769], ["O", 0.0991, 0.4423, 0.3567], ["Y", 0.9096, 0.1822, 0.0183], ["O", 0.3973, 0.2442, 0.5306], ["O", 0.4448, 0.1173, 0.7914], ["O", 0.0239, 0.8392, 0.8312], ["Y", 0.3957, 0.681, 0.6451], ["O", 0.7411, 0.2055, 0.9237], ["O", 0.9611, 0.3247, 0.8993], ["Y", 0.6487, 0.2725, 0.0808], ["O", 0.1241, 0.1958, 0.339], ["Y", 0.3268, 0.1096, 0.6378], ["O", 0.9107, 0.6571, 0.6255], ["O", 0.418, 0.0132, 0.5066], ["O", 0.5424, 0.8889, 0.7521], ["O", 0.3523, 0.6097, 0.8139], ["O", 0.8902, 0.2599, 0.6779], ["Y", 0.489, 0.1565, 0.3802], ["Y", 0.1718, 0.7312, 0.7863], ["Y", 0.0492, 0.0663, 0.4537], ["Nd", 0.0441, 0.542, 0.5392], ["O", 0.9833, 0.0851, 0.8715], ["Nd", 0.3194, 0.6993, 0.0896], ["O", 0.1894, 0.6224, 0.6377], ["O", 0.2169, 0.0837, 0.7973], ["O", 0.5253, 0.9158, 0.9833], ["O", 0.6506, 0.0497, 0.4296], ["Y", 0.3323, 0.9008, 0.3832], ["Y", 0.1217, 0.9776, 0.9454], ["O", 0.6562, 0.6202, 0.2787], ["Y", 0.6225, 0.7709, 0.8824], ["O", 0.7879, 0.7066, 0.9641]]}, "structure_after_r2scan": {"lattice_angstrom": [[11.673, -0.011, -0.074], [-0.011, 11.845, 0.288], [-0.074, 0.288, 11.79]], "sites_fractional": [["O", 0.623, 0.2879, 0.463], ["Y", 0.744, 0.7699, 0.3153], ["O", 0.8655, 0.0326, 0.124], ["O", 0.9731, 0.5064, 0.092], ["Y", 0.6841, 0.4317, 0.3491], ["Y", 0.9642, 0.2976, 0.2725], ["O", 0.8903, 0.1618, 0.3918], ["Y", 0.4085, 0.397, 0.1571], ["O", 0.585, 0.6622, 0.739], ["O", 0.0529, 0.2428, 0.1155], ["Nd", 0.714, 0.5996, 0.6192], ["O", 0.6057, 0.5215, 0.4846], ["Y", 0.8161, 0.8769, 0.0633], ["O", 0.9576, 0.9639, 0.5914], ["O", 0.3763, 0.0463, 0.2744], ["Nd", 0.7196, 0.5693, 0.0932], ["Nd", 0.5936, 0.9159, 0.5628], ["Y", 0.3379, 0.2316, 0.9072], ["O", 0.0122, 0.8761, 0.0662], ["Y", 0.5015, 0.9675, 0.1562], ["O", 0.1323, 0.3833, 0.6199], ["O", 0.8705, 0.7201, 0.1895], ["Y", 0.0008, 0.5704, 0.2599], ["Nd", 0.3743, 0.9369, 0.8528], ["O", 0.8877, 0.9042, 0.3527], ["O", 0.1537, 0.1537, 0.5702], ["O", 0.2417, 0.8204, 0.9486], ["O", 0.4549, 0.7791, 0.4836], ["O", 0.7307, 0.777, 0.5066], ["Y", 0.0666, 0.2297, 0.7406], ["Y", 0.7953, 0.3451, 0.8172], ["O", 0.7612, 0.9176, 0.8878], ["Nd", 0.9983, 0.686, 0.997], ["O", 0.3645, 0.5562, 0.2214], ["O", 0.5907, 0.1287, 0.1905], ["O", 0.3581, 0.2806, 0.293], ["O", 0.6542, 0.425, 0.7119], ["O", 0.4086, 0.3709, 0.7585], ["O", 0.1473, 0.9296, 0.3678], ["Y", 0.2515, 0.47, 0.7396], ["Y", 0.5038, 0.3854, 0.5914], ["Nd", 0.7701, 0.1762, 0.5421], ["Nd", 0.5286, 0.4891, 0.8644], ["O", 0.1231, 0.5738, 0.8962], ["O", 0.8601, 0.4533, 0.3216], ["O", 0.2764, 0.0725, 0.0311], ["Y", 0.0332, 0.8371, 0.2532], ["O", 0.676, 0.898, 0.2006], ["Y", 0.9196, 0.8038, 0.5194], ["Y", 0.096, 0.3997, 0.9931], ["O", 0.8113, 0.2468, 0.1721], ["O", 0.3014, 0.8428, 0.7013], ["O", 0.1278, 0.6926, 0.1689], ["O", 0.3983, 0.8108, 0.237], ["O", 0.3852, 0.5285, 0.5493], ["O", 0.7245, 0.0353, 0.673], ["O", 0.554, 0.6355, 0.9998], ["Y", 0.7644, 0.0703, 0.2687], ["Nd", 0.4655, 0.6245, 0.3728], ["O", 0.1882, 0.3249, 0.8456], ["O", 0.7072, 0.4327, 0.96], ["O", 0.263, 0.3256, 0.0683], ["Nd", 0.6292, 0.0582, 0.8378], ["O", 0.4815, 0.3259, 0.9931], ["O", 0.0089, 0.6972, 0.398], ["Y", 0.2343, 0.1742, 0.184], ["O", 0.5975, 0.4066, 0.1913], ["Nd", 0.2193, 0.3135, 0.4506], ["Y", 0.8999, 0.9624, 0.7672], ["O", 0.0901, 0.4426, 0.3662], ["Y", 0.9102, 0.177, 0.0185], ["O", 0.3926, 0.2454, 0.5345], ["O", 0.4462, 0.119, 0.7929], ["O", 0.0252, 0.8348, 0.8308], ["Y", 0.3998, 0.6939, 0.6515], ["O", 0.736, 0.1993, 0.9223], ["O", 0.9618, 0.3229, 0.8924], ["Y", 0.6486, 0.2767, 0.0743], ["O", 0.1217, 0.195, 0.3344], ["Y", 0.3241, 0.1036, 0.6386], ["O", 0.9051, 0.6374, 0.62], ["O", 0.4199, 0.0158, 0.5082], ["O", 0.5394, 0.891, 0.7515], ["O", 0.3563, 0.6071, 0.8136], ["O", 0.8837, 0.2578, 0.6757], ["Y", 0.4879, 0.1594, 0.3849], ["Y", 0.1756, 0.7314, 0.7901], ["Y", 0.0465, 0.0608, 0.4502], ["Nd", 0.052, 0.5451, 0.5388], ["O", 0.9852, 0.0827, 0.8699], ["Nd", 0.3124, 0.705, 0.1049], ["O", 0.1874, 0.6328, 0.6378], ["O", 0.2183, 0.0806, 0.7996], ["O", 0.5305, 0.9224, 0.9809], ["O", 0.6507, 0.0516, 0.4268], ["Y", 0.3323, 0.9053, 0.3863], ["Y", 0.1258, 0.9757, 0.9471], ["O", 0.6448, 0.6211, 0.2785], ["Y", 0.6241, 0.7711, 0.8851], ["O", 0.793, 0.705, 0.9669]]}, "run_times": ["r²SCAN and HSE06 on the channel in our DFT code, 2 runs (3 to 12 atoms): 24 to 45 s each on 16 vCPUs (AMD EPYC, Intel Xeon).", "melt, quench and vibrations of the glass with PET-MAD, 6 runs (100 atoms): 1,949 to 3,194 s each on 4 vCPUs (AMD EPYC).", "r²SCAN relaxation of the glass in our DFT code, 6 runs (100 atoms): 125 to 705 s each on 16 vCPUs (AMD EPYC).", "levels of the glass in our DFT code, once with HSE06 and twice with dielectric-dependent PBE0, 6 runs (100 atoms): 237 to 841 s each on 16 vCPUs (AMD EPYC, Intel Xeon).", "melt and quench of the film with PET-MAD, 16 runs (127 atoms): 1,577 to 3,429 s each on 4 vCPUs (AMD EPYC).", "relaxation of the sheet on the film with PET-MAD and D3, 16 runs (163 atoms): 368 to 1,013 s each on 4 vCPUs (AMD EPYC).", "r²SCAN+rVV10 relaxation of the stack in our DFT code, 16 runs (163 atoms): 98 to 196 s each on 16 vCPUs (AMD EPYC, Intel Xeon)."]}